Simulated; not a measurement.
{"formula": "BaCuSF", "space_group": "P4/nmm", "property": "refractive index and optical absorption", "method": {"name": "r²SCAN by independent particles, moved to HSE06's gap, without excitons, local fields, phonons or spin–orbit coupling", "program": "dft", "known_error": "In our tests on 54 crystals with direct gaps over 1.2 eV, it missed the refractive index measured below the gap by 3% on average, while Abbe numbers were about a quarter too high, and absorption near the edge was often only half the measured."}, "notes": ["The onsets share the error of HSE06's gap. In our tests on 80 compounds of Cu or Ag, HSE06 missed the measured gap by 0.35 eV on average, and was usually too narrow.", "The remaining notes are on the crystal's structure and ground state.", "r²SCAN puts Cu's and Ag's filled d levels too high, so such a compound's gap is typically 0.6 to 1.1 eV too narrow, and can close."], "values": {"refractive_index_at_long_wavelengths": 2.22, "electronic_permittivity": 4.92, "refractive_index_at_589_nm": 2.33, "refractive_index_at_589_nm_by_polarisation": {"across c": 2.39, "along c": 2.21}, "birefringence_at_long_wavelengths": 0.124, "birefringence_at_589_nm": 0.172, "abbe_number": 13, "onset_of_direct_absorption_at_1_per_μm_eV": 2.96, "onset_above_band_gap_eV": 0.2, "onset_of_direct_absorption_at_10_per_μm_eV": 3.6, "direct_absorption_at_589_nm_per_μm": 0, "efficiency_of_an_ideal_solar_cell_0.5_μm_thick_by_direct_absorption_percent": 5.0}, "structure": {"origin_choice": 2, "cell": {"a": 4.091, "c": 9.074}, "sites": [["Ba", "2c", 0.25, 0.25, 0.3209], ["Cu", "2a", 0.75, 0.25, 0], ["S", "2c", 0.25, 0.25, 0.8568], ["F", "2b", 0.75, 0.25, 0.5]], "relaxed_in": "r²SCAN", "starting_structure": "a calculated one from the Materials Project"}, "measured": ["The measured optical gap is 3.2 eV, at about 300 K, taken here to be of the form with space group P4/nmm (quoted by Woods-Robinson et al., arXiv:1910.08153, 2019).", "A measured optical gap includes the effect of vibrations, which usually narrow it, by as much as 1 eV in the widest gaps. The exciton's binding lowers it too, and only some calculations include that. It can lie above a calculated one where the gap is indirect or forbidden, or where it is read from a Tauc plot, which depends on the kind of transition that is assumed."], "ground_state": {"method": "r²SCAN", "program": "dft", "energy_above_hull_meV_per_atom": 0, "magnetic_order": "none"}, "notes_on_the_results": {"notes": ["Every transition is moved up by 0.90 eV, which makes the least direct gap 2.76 eV, as in HSE06. That is also its band gap.", "The transition across r²SCAN's least direct gap, at Γ, is forbidden or nearly so: its Kane energy 2|p|²/m is under 0.01 eV. The first transition at that point whose mean Kane energy is 1 eV or more lies 0.45 eV higher.", "Some polarisation reaches 1 per μm at 2.92 eV, and at 3.68 eV all of them do, a spread of 0.76 eV. By axis, it is first reached at 2.92 eV across c and 3.68 eV along c.", "Up to 10 eV, the mean ε₂, smoothed, has peaks of 5.2 at 4.6 eV, 5.2 at 5.9 eV, 9.1 at 7.9 eV and 5.1 at 9.7 eV.", "Sunlight (AM1.5G) offers 3.4 mA/cm² above the band gap of 2.76 eV, of which a film 500 nm thick on a mirror, with no reflection at its front, absorbs 2.2. With only the radiative loss of a perfect absorber with that gap, a film's efficiency would be 5.0%."]}, "run_times": {"this_property": ["HSE06 single point (8 atoms, 64 k-points): 13 s on 16 vCPUs (AMD EPYC).", "r²SCAN single point with independent-particle optics, 2 runs (8 atoms, 100 k-points): 5 s (1 k-point for the optics, 24 empty bands) and 74 s (41 empty bands) on 4 vCPUs (AMD EPYC).", "Together these used 8.7 vCPU-minutes."]}}